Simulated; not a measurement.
{"formula": "CaPt3O6", "space_group": "Cmmm", "property": "point defect", "of": {"defect": "Ca vacancy"}, "method": {"name": "r²SCAN supercell at one k-point, searched from several starting structures in PBEsol, corrected for its size, and set against HSE06's band edges", "program": "VASP 6.6.1, with our DFT code for the band edges and the permittivity, and pydefect 0.10.1 for the correction"}, "notes": ["Charges from +2 to −2 were calculated, in a supercell of 80 atoms whose images lie 9.7 Å apart. There, at one mean-value k-point, away from Γ, VASP relaxed 15 defect structures with PBEsol, and then, with r²SCAN, the best at each charge that the defect held. A relaxation stops, often at its first step in the second functional, once it is predicted to gain under 4 meV more in the first or 8 meV in the second, and that gain is counted. One that runs out of steps may have up to 50 meV left. The size correction (after Kumagai and Oba) uses a static permittivity of 11.8 to 18.0 by axis, from our DFT code's perturbation theory with r²SCAN. That functional gives this crystal a direct gap of only 0.31 eV, so the permittivity is a rough one, from a coarse k-mesh that avoids the points of high symmetry.", "Two or more of the vacancy's holes can bond the anions around it in many ways, and the search began from few of those. In our tests on cations' vacancies a wider one lowered some states by over 1 eV, and changed the stable charges of 25 of 38, mostly by adding a positive one low in the gap. So at the charges that hold that many holes the energy may be too high, and a stable charge or a level may be missing or wrong. Whether a charge more positive than −1 is stable isn't known, since that turns on an energy that this method can't give.", "O₂ is taken as no richer than at 1000 K and 1 bar, and all else is at 0 K."], "caution": "Some of these results are doubtful; see the notes after them.", "values": {"host_band_gap_eV": 1.11, "stable_charges": [-1, -2], "further_charges_may_be_stable": true, "transition_levels": [{"charges": "-1/-2", "above_valence_band_eV": null, "below_conduction_band_eV": null}], "formation_energy_with_fermi_level_at_valence_band_top_eV": {"-1": null, "-2": 2.64}, "formation_energy_with_fermi_level_in_mid_gap_eV": 1.53, "growth_for_these_energies": {"favours_the_defect": "most", "chemical_potentials_from_elements_at_0_K_eV": {"Ca": -5.82}, "in_equilibrium_with": ["O₂ gas at 1000 K and 1 bar", "elemental Pt"]}, "opposite_growth": {"chemical_potentials_from_elements_at_0_K_eV": {"Ca": -5.52}, "in_equilibrium_with": ["elemental Pt", "solid CaPtO₃ from the Materials Project"], "adds_to_formation_energy_eV": 0.3}}, "structure": {"cell": {"a": 7.228, "b": 10.181, "c": 3.228}, "sites": [["Ca", "2a", 0, 0, 0], ["Pt", "2b", 0.5, 0, 0], ["Pt", "4f", 0.25, 0.25, 0.5], ["O", "4j", 0, 0.1625, 0.5], ["O", "8p", 0.2059, 0.3699, 0]], "relaxed_in": "r²SCAN", "starting_structure": "a calculated one, made by putting other elements into a structure from the Materials Project or the Crystallography Open Database and relaxing it with the learned potential PET-OMat"}, "ground_state": {"method": "r²SCAN", "program": "our DFT code", "energy_above_hull_meV_per_atom": 0, "magnetic_order": "none"}, "notes_on_the_results": {"notes": ["Aligned by the mean electrostatic potential, HSE06's valence-band top lies 0.46 eV below r²SCAN's, and its conduction-band bottom 0.39 eV above r²SCAN's, whose gap is 0.26 eV with the supercell's settings. These values leave out spin–orbit coupling, which narrows the ground state's gap by 0.04 eV. Unless it is said below, a deep level stays put while those edges move, so its depth changes by that edge's shift.", "The level (−1/−2) isn't settled: at a charge of −1, no state was found that holds its hole, but with a calculated band mass of 0.99 free-electron masses that would be bound too tightly for a hydrogen-like model. It isn't known whether the defect can turn positive.", "At a charge of −2, its 8 nearest O (at first 2.31 to 2.50 Å away) move about 0.05 Å outwards.", "These further numbers aren't settled. By r²SCAN's own states, at +1, 0, −1 and −2, (0/−1) lies 0.38 eV inside the valence band, and (−1/−2) lies 0.14 eV inside the valence band. A carrier in a wide orbital is counted from its band edge there, and moves with it from r²SCAN to HSE06. The energy of so spread a hole depends on the cell. At its one k-point, the perfect crystal's highest filled level lies 0.61 eV below the valence-band top.", "These numbers aren't settled, and are only for information. With the Fermi level at the valence-band top, the formation energy came out at 3.69 eV at a charge of +1, 2.32 eV or less at 0 and 2.39 eV or less at −1. A bound isn't a run's energy, but that of the next charge with a weakly bound carrier added.", "The remaining notes are on the crystal's structure and ground state.", "In r²SCAN, a gap as narrow as this crystal's is often half the real one, or less."], "on_the_method": {"known_error": "This sort of defect wasn't checked systematically, but donors' levels deeper than 0.1 eV were 0.4 eV from measured ones on average, and anion vacancies' 0.6 eV; formation energies were 0.5 eV off for Schottky and Frenkel pairs, nearly all in halides, and a like calculation of neutral oxygen vacancies was 0.8 eV off."}}, "run_times": {"this_property": ["Our DFT code, r²SCAN single point (10 atoms, 105 k-points): 3 s on 4 vCPUs (Intel Xeon 6975P-C).", "Our DFT code, HSE06 single point with band energies (10 atoms, 150 k-points, bands at 4 k-points): 66 s on 16 vCPUs (AMD EPYC).", "Our DFT code, r²SCAN single point with band energies (10 atoms, 150 k-points, bands at 4 k-points): 8 s on 4 vCPUs (AMD EPYC).", "Our DFT code, r²SCAN DFPT permittivity and Born charges with their ground state (10 atoms, 105 k-points): 1.8 min on 16 vCPUs (AMD EPYC).", "Our DFT code, r²SCAN DFPT Γ-point phonons with their ground state (10 atoms, 105 k-points): 8.4 min on 16 vCPUs (AMD EPYC).", "pydefect, finite-size charge corrections, 14 runs: 2 to 3 s each on 4 vCPUs, summing to 34 s.", "Its runs, timed or not, include those on the perfect crystal, and any on an element, but not those behind its hull of competing phases."]}}